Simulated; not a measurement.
{"material": "perovskite SrTiO₃ with 6 Y for Sr and 6 Al for Ti in 8 formula units, with its cations in a quasi-random order, stress-free", "wanted": "its permittivity, soft modes and gap, as a capacitor's dielectric", "series": ["perovskite SrTiO₃ with 6 M for Sr and 6 Al for Ti in 8 formula units, with its cations in a quasi-random order, stress-free: M changes", "perovskite SrTiO₃ with n times 1 Y for Sr and 1 Al for Ti, with its cations in a quasi-random order, stress-free: the share changes", "perovskite ATiO₃ with 6 Y for A and 6 Al for Ti in 8 formula units, with its cations in a quasi-random order, stress-free: A changes"], "method": "Plane-wave PAW DFT in VASP 6.6.1 (a patched build, r10), at 0 K and without spin, in a neutral periodic cell, Sr₂Y₆Ti₂Al₆O₂₄. It has a cutoff of 600 eV, mostly the GW potentials, a correction for Pulay stress, and 8 k-points, moved a quarter of a step off Γ. Its cations' order is the one in that cell whose pair correlations are nearest to a random alloy's. The learned potential PET-MAD searched for distortions from 34 shaken starts, and PBEsol relaxed its lowest 3 minima and went on from the lowest. As the cell repeats, its remaining Sr and Ti atoms form endless rows of sites under 4 Å apart. Each functional relaxed the atoms and the lattice itself, and went on downhill wherever a vibration at Γ was unstable, alone or with a strain, whose stiffness was taken from the learned potential. So only distortions with this cell's period were tried. Force constants are by central differences: along all 117 directions in PBEsol, and along the soft and polar ones (10 in r²SCAN+rVV10 and 11 in the LDA) in the others, with PBEsol's between the rest. Optical permittivities and Born charges are by perturbation theory, which VASP doesn't have for meta-GGAs. So each permittivity that is labelled r²SCAN+rVV10 has that functional's structure and forces, but PBEsol's optical part and Born charges on that structure. For fields of 1 MV/cm, the atoms are relaxed at fixed strain under the field's forces on their zero-field Born charges, with the symmetry that the field leaves. Gaps are on a finer mesh through Γ. A hybrid's is for the r²SCAN+rVV10 structure, as PBEsol's gap there plus the hybrid's change from it on a coarse mesh. The dielectric-dependent hybrid is PBE0 with its share of exact exchange set to 1 over PBEsol's mean optical permittivity there.", "definitions": "Permittivities are relative and at fixed strain, for one domain with classical ions at 0 K, and have no part from moving walls, hopping defects or carriers. a, b and c are the conventional axes of the ideal perovskite structure, as this cell deforms them. Where it shears them, values along a, b and c are along the three perpendicular directions that lie nearest to them. A mean is a third of the trace. A numerical range is for every force constant being 0.1 eV/Å² stiffer or softer, and a permittivity is given as over a value where a direction that carries a dipole is too flat to resolve. The permittivity between two fields is the change in electric displacement over the change in field, each applied to the relaxed cell. An axis's soft mode is the lowest transverse vibration that gives at least a tenth of the ions' permittivity along it, or else the one that gives most. Where several give about a tenth, a slight change in the forces can change which that is. A negative frequency is an imaginary one. A polar distortion is one that allows a polarisation which the ions on their ideal sites wouldn't, and may be only a dopant's off-centring. Shifts are from the nearest ideal sites, less the anions' mean shift. Their polarisation has no part from the electrons, and includes that of the atoms that move around a dopant or vacancy, which isn't ferroelectricity. Space groups hold within 0.012 Å, and coordinations are Hoppe's effective ones. A cell's framework is the bonds of the cations on Ti's sites, up to 1.3 times each one's mean length. The cell counts as its phase while it keeps most of the ideal framework's bonds, gains few others, and keeps roughly its shape, so it may be tilted, distorted, or rebuilt around a dopant.", "known_errors": ["Against measurements, where the first method is judged by marks that were set beforehand. In these checks alone, a cell with any polar distortion counts as having a 1/ε of 0, since none of the measured crystals is ferroelectric.", "1/ε of zirconates, hafnates, scandates and like perovskites at room temperature, in r²SCAN+rVV10, PBEsol and the LDA: 22 values are off by a mean 10%, 13% and 11%, or with signs −2.5%, −8% and −2.3% (mark 20%). That passes.", "1/ε between undoped oxides or their axes, in r²SCAN+rVV10, PBEsol and the LDA: 20 changes are off by 23%, 24% and 26% of their mean size (mark 50%); the sign is right in 20, 20 and 20 of 20 (mark 80%). That passes. Scored again afterwards, with each polar cell's own permittivity: 20 changes are off by 24%, 26% and 26% of their mean size; the sign is right in 20, 19 and 20 of 20.", "1/ε with doping or alloying, in rutile, perovskites and MgO, where Al in rutile has only a sign, in r²SCAN+rVV10, PBEsol and the LDA: 7 changes are off by 132%, 122% and 136% of their mean size (mark 50%); the sign is right in 8, 5 and 7 of 10 (mark 80%). That misses. Scored again afterwards, with each polar cell's own permittivity: 7 changes are off by 62%, 72% and 63% of their mean size; the sign is right in 8, 6 and 7 of 10.", "The permittivity in a field has no check against measurements for such oxides.", "Undoped oxides' soft modes at room temperature, in r²SCAN+rVV10, PBEsol and the LDA: 11 values are off by a mean 17%, 27% and 15%, or with signs −14%, −27% and −9% (mark 15%). That misses.", "Undoped oxides' lattice constants at room temperature, in r²SCAN+rVV10, PBEsol and the LDA: 12 values are off by a mean 0.2%, 0.3% and 1.2%, or with signs −0.2%, −0.3% and −1.2% (mark 0.5%). That passes.", "Undoped oxides' optical permittivity, which for the first method is PBEsol's on its structure, in r²SCAN+rVV10, PBEsol and the LDA: 7 values are off by a mean 15%, 16% and 15%, or with signs 15%, 16% and 15% (mark 10%). That misses.", "Undoped oxides' gaps, mostly optical ones, in HSE06, the dielectric-dependent hybrid, r²SCAN+rVV10, PBEsol and the LDA: 18 values are off by a mean 8%, 6%, 29%, 42% and 40%, or with signs −2.6%, 3.0%, −29%, −42% and −40% (mark 10%); 11 changes are off by 38%, 20%, 38%, 48% and 43% of their mean size (mark 50%); the sign is right in 10, 11, 10, 9 and 10 of 11 (mark 80%). That passes.", "Undoped SrTiO₃ is slightly ferroelectric here in r²SCAN+rVV10 and PBEsol, but not in the LDA, so a change that undoes this can raise its permittivity. The real crystal isn't polar even when cold, because of its ions' quantum motion, which is left out here.", "A ferroelectric cell's permittivity is that of one frozen domain. So a dopant or strain that makes it more polar can lower it here, and yet raise it at room temperature, by bringing the Curie point nearer. No such permittivity has a check against measurements.", "A finer k-mesh moved a soft mode's force constant by up to 0.1 eV/Å² in rutile, anatase and SrTiO₃, which is about 3% of a permittivity of 100, and 30% of one of 1,000. Equivalent axes can differ by as much. Four cases were repeated whole on finer meshes, which moved their gaps by under 1%.", "In the first 63 repeats in Quantum ESPRESSO, with other potentials, PBEsol's 1/ε differed by a median 3%. Soft crystals differed more: KTaO₃'s permittivity was about 330 here and 2,500 there, and BaO's 109 and 75.", "A doped cell is one arrangement, and not an average over them. So the arrangement, and the cell's shape, can decide the sign of a change, and of a trend with the share.", "The learned potential slightly favours polar forms. Of the first 135 cells that were searched again from another seed, two ended lower, by 1 and 4 meV per formula unit. "], "static_permittivity_along_a_b_c": {"r²SCAN+rVV10": [22.8, 26.0, 21.2], "PBEsol": [23.3, 27.2, 21.6], "LDA": [21.5, 24.6, 20.3]}, "mean_static_permittivity": {"r²SCAN+rVV10": 23.3, "PBEsol": 24.0, "LDA": 22.1}, "principal_static_permittivities": {"r²SCAN+rVV10": [20.8, 23.1, 26.0], "PBEsol": [21.0, 23.9, 27.2], "LDA": [19.8, 22.1, 24.6]}, "optical_permittivity_along_a_b_c": {"PBEsol on the r²SCAN+rVV10 structure": [4.58, 4.65, 4.7], "PBEsol": [4.56, 4.62, 4.68], "LDA": [4.55, 4.6, 4.67]}, "along b (the most polarisable axis in PBEsol)": {"static_permittivity's_numerical_range": {"r²SCAN+rVV10": [25.6, 26.3], "PBEsol": [26.8, 27.6], "LDA": [24.3, 24.9]}, "permittivity_between_fields_of_±1_MV_per_cm": {"r²SCAN+rVV10": 26.0, "PBEsol": 27.1, "LDA": 24.5}, "polarisation_gained_in_each_field_uC_per_cm2": {"r²SCAN+rVV10": [2.21, 2.21], "PBEsol": [2.31, 2.31], "LDA": [2.09, 2.09]}, "energy_stored_in_each_field_J_per_cm3": {"r²SCAN+rVV10": [1.11, 1.11], "PBEsol": [1.15, 1.15], "LDA": [1.04, 1.04]}}, "soft_mode_along_a_b_c_per_cm": {"r²SCAN+rVV10": [213, 198, 213], "PBEsol": [212, 192, 215], "LDA": [223, 200, 220]}, "its_share_of_the_ions'_permittivity": {"r²SCAN+rVV10": [0.11, 0.31, 0.13], "PBEsol": [0.15, 0.27, 0.12], "LDA": [0.15, 0.18, 0.1]}, "the_cell's_lowest_and_highest_optical_vibration_per_cm": {"PBEsol": [89, 774]}, "gap_eV": {"r²SCAN+rVV10": 3.28, "PBEsol": 2.94, "LDA": 2.95, "HSE06": 4.53, "dielectric-dependent hybrid": 4.96}, "dielectric-dependent_hybrid's_share_of_exact_exchange": 0.215, "space_group": {"r²SCAN+rVV10": "Pm, with a polar distortion", "PBEsol": "Pm, with a polar distortion", "LDA": "Pm, with a polar distortion"}, "a_b_c_A": {"r²SCAN+rVV10": [3.763, 3.73, 3.743], "PBEsol": [3.767, 3.728, 3.746], "LDA": [3.733, 3.696, 3.715]}, "angles_deg": {"r²SCAN+rVV10": [90.0, 90.8, 90.0], "PBEsol": [90.0, 91.1, 90.0], "LDA": [90.0, 91.1, 90.0]}, "volume_per_formula_unit_A3": {"r²SCAN+rVV10": 52.53, "PBEsol": 52.6, "LDA": 51.25}, "mean_polar_shift_of_Ti_along_a_b_c_A": {"r²SCAN+rVV10": [0.004, 0.0, -0.019], "PBEsol": [0.008, 0.0, -0.019], "LDA": [0.01, 0.0, -0.019]}, "polarisation_of_the_ions'_shifts_by_formal_charges_uC_per_cm2": {"r²SCAN+rVV10": 1.4, "PBEsol": 1.1, "LDA": 1.1}, "mean_angle_at_the_anions_that_join_octahedra_deg": {"r²SCAN+rVV10": 155.7, "PBEsol": 154.4, "LDA": 154.7}, "what_explains_them_in_r²SCAN+rVV10": {"by_element": {"Sr": {"mean_bond_A": 2.574, "shortest_bond_A": 2.394, "coordination": 8.8, "largest_shift_A": 0.21, "mean_PBEsol_born_charge_along_a_b_c_e": [2.8, 2.46, 2.62]}, "Y": {"mean_bond_A": 2.401, "shortest_bond_A": 2.259, "coordination": 7.8, "largest_shift_A": 0.3, "mean_PBEsol_born_charge_along_a_b_c_e": [3.81, 3.84, 4.04]}, "Al": {"mean_bond_A": 1.909, "shortest_bond_A": 1.885, "coordination": 6.0, "largest_shift_A": 0.04, "mean_PBEsol_born_charge_along_a_b_c_e": [3.23, 2.93, 3.22]}, "Ti": {"mean_bond_A": 1.94, "shortest_bond_A": 1.909, "coordination": 6.0, "largest_shift_A": 0.02, "mean_PBEsol_born_charge_along_a_b_c_e": [4.9, 6.44, 5.33]}, "O": {"largest_shift_A": 0.58, "mean_PBEsol_born_charge_along_a_b_c_e": [-2.4, -2.44, -2.48]}}, "framework's_bonds": {"ideal": 48, "lost": 0, "new": 0}, "valence_edge": {"over_the_mean_potential_at_the_oxygen_cores_eV": 121.96, "elements'_shares": {"O": 0.92}}, "conduction_edge": {"over_the_mean_potential_at_the_oxygen_cores_eV": 125.24, "elements'_shares": {"Ti": 0.83, "O": 0.15}}}, "changes": {"from": "perovskite SrTiO₃, stress-free", "1000 over the mean static permittivity": {"r²SCAN+rVV10": 41.4, "PBEsol": 38.5, "LDA": 43.7, "methods_agree_on_the_sign": "yes"}, "the permittivity between fields of ±1 MV/cm along the most polarisable axis": {"r²SCAN+rVV10": -213.0, "PBEsol": -239.9, "LDA": -170.5, "methods_agree_on_the_sign": "yes"}, "the gap, in eV": {"r²SCAN+rVV10": 0.9, "PBEsol": 0.82, "LDA": 0.97, "HSE06": 1.04, "dielectric-dependent hybrid": 1.54, "methods_agree_on_the_sign": "yes"}}, "r²SCAN+rVV10_structure": {"cell_A": [[7.526, 0.0, -0.052], [0.0, 7.46, 0.0], [-0.052, 0.0, 7.486]], "fractional_positions": {"Sr": "0.0202 0.0000 0.9810; 0.9964 0.5000 0.0093", "Y": "0.0400 0.0000 0.4936; 0.9735 0.5000 0.5296; 0.5122 0.0000 0.9712; 0.5040 0.0000 0.4781; 0.4682 0.5000 0.0068; 0.4775 0.5000 0.5333", "Al": "0.2536 0.2501 0.2513; 0.2502 0.2500 0.7502; 0.2536 0.7499 0.2513; 0.2502 0.7500 0.7502; 0.7460 0.2501 0.7478; 0.7460 0.7499 0.7478", "Ti": "0.7508 0.2492 0.2476; 0.7508 0.7508 0.2476", "O": "0.2343 0.2766 0.0014; 0.0038 0.2921 0.2937; 0.2086 0.0000 0.2463; 0.2932 0.2220 0.5009; 0.9979 0.2201 0.7043; 0.2844 0.0000 0.7695; 0.2343 0.7234 0.0014; 0.0038 0.7079 0.2937; 0.3106 0.5000 0.2732; 0.2932 0.7780 0.5009; 0.9979 0.7799 0.7043; 0.2203 0.5000 0.7114; 0.7700 0.2077 0.9971; 0.5006 0.1934 0.2175; 0.7898 0.0000 0.3165; 0.7052 0.2956 0.5002; 0.4985 0.2910 0.7856; 0.6963 0.0000 0.7156; 0.7700 0.7923 0.9971; 0.5006 0.8066 0.2175; 0.7062 0.5000 0.2005; 0.7052 0.7044 0.5002; 0.4985 0.7090 0.7856; 0.7835 0.5000 0.7686"}}, "run_times": ["a search with the learned potential PET-MAD, 3 runs (20 to 40 atoms): 88 to 157 s each on 16 vCPUs (AMD EPYC, Intel Xeon).", "PBEsol relaxation in VASP, 4 runs (40 atoms): 99 to 292 s each on 32 vCPUs (AMD EPYC, Intel Xeon).", "PBEsol forces on displaced atoms in VASP, 8 runs (40 atoms): 644 to 1,229 s each on 32 vCPUs (AMD EPYC, Intel Xeon).", "r²SCAN+rVV10 relaxation in VASP (40 atoms): 554 s on 32 vCPUs (AMD EPYC).", "PBEsol permittivity and Born charges by perturbation theory in VASP, 2 runs (40 atoms): 892 to 1,575 s each on 32 vCPUs (AMD EPYC).", "r²SCAN+rVV10 forces on displaced atoms in VASP, 3 runs (40 atoms): 636 to 966 s each on 32 vCPUs (AMD EPYC, Intel Xeon).", "r²SCAN+rVV10 relaxation under constant forces in VASP (40 atoms): 833 s on 32 vCPUs (AMD EPYC).", "r²SCAN+rVV10 levels on a fine mesh in VASP (40 atoms): 367 s on 32 vCPUs (AMD EPYC).", "PBEsol relaxation under constant forces in VASP (40 atoms): 159 s on 32 vCPUs (Intel Xeon).", "PBEsol levels on a fine mesh in VASP, 2 runs (40 atoms): 273 to 454 s each on 32 vCPUs (AMD EPYC, Intel Xeon).", "LDA relaxation in VASP (40 atoms): 285 s on 32 vCPUs (AMD EPYC).", "LDA forces on displaced atoms in VASP, 2 runs (40 atoms): 183 to 862 s each on 32 vCPUs (AMD EPYC).", "LDA permittivity and Born charges by perturbation theory in VASP (40 atoms): 870 s on 32 vCPUs (AMD EPYC).", "LDA relaxation under constant forces in VASP (40 atoms): 197 s on 32 vCPUs (AMD EPYC).", "LDA levels on a fine mesh in VASP (40 atoms): 273 s on 32 vCPUs (Intel Xeon).", "HSE06 single point in VASP, 3 runs (20 to 40 atoms): 238 to 848 s each on 32 vCPUs (AMD EPYC).", "dielectric-dependent hybrid single point in VASP (40 atoms): 540 s on 32 vCPUs (AMD EPYC).", "PBEsol relaxation in VASP, 4 runs (20 atoms): 72 to 316 s each on 16 vCPUs (AMD EPYC).", "PBEsol forces on displaced atoms in VASP, 4 runs (20 atoms): 243 to 1,289 s each on 16 vCPUs (AMD EPYC, Intel Xeon).", "r²SCAN+rVV10 relaxation in VASP, 3 runs (20 atoms): 293 to 1,237 s each on 16 vCPUs (AMD EPYC).", "PBEsol permittivity and Born charges by perturbation theory in VASP, 2 runs (20 atoms): 324 to 1,308 s each on 16 vCPUs (AMD EPYC).", "r²SCAN+rVV10 forces on displaced atoms in VASP, 5 runs (20 atoms): 353 to 840 s each on 16 vCPUs (AMD EPYC, Intel Xeon).", "LDA relaxation in VASP, 2 runs (20 atoms): 111 to 856 s each on 16 vCPUs (AMD EPYC).", "LDA forces on displaced atoms in VASP, 3 runs (20 atoms): 135 to 312 s each on 16 vCPUs (AMD EPYC, Intel Xeon).", "PBEsol levels on a fine mesh in VASP, 2 runs (20 atoms): 95 to 176 s each on 16 vCPUs (AMD EPYC)."]}